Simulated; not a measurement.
{"formula": "La8InAl7O24", "space_group": "Pm-3m", "property": "band gap under pressure", "method": {"name": "r²SCAN, from cells of slightly less and more volume with the shape and atoms relaxed, at 0 K", "program": "dft", "known_error": "In our tests of r²SCAN on nine mostly stiff crystals without moments, the gap's dE/d ln V was on average 1.0 eV from the measured one and its dE/dP 7 meV per GPa, though a soft crystal's error per GPa can be many times that."}, "notes": ["The remaining notes are on the crystal's structure and ground state.", "The gap in r²SCAN is typically 20 to 30% too narrow, by our tests."], "structure": {"cell": {"a": 7.663}, "sites": [["La", "8g", 0.2528, 0.2528, 0.2528], ["In", "1a", 0, 0, 0], ["Al", "1b", 0.5, 0.5, 0.5], ["Al", "3c", 0, 0.5, 0.5], ["Al", "3d", 0.5, 0, 0], ["O", "6e", 0.2667, 0, 0], ["O", "6f", 0.2517, 0.5, 0.5], ["O", "12h", 0.2527, 0.5, 0]], "relaxed_in": "r²SCAN", "starting_structure": "a calculated one from the Materials Project"}, "values": {"gap_slope_with_pressure_meV_per_GPa": 10.8, "gap_slope_with_log_volume_eV": -2.21, "least_direct_gap_slope_with_log_volume_eV": null, "hydrostatic_bulk_modulus_GPa": 204}, "ground_state": {"method": "r²SCAN", "program": "dft", "energy_above_hull_meV_per_atom": 47, "band_gap_eV": 3.84, "magnetic_order": "none"}, "notes_on_the_results": {"notes": ["With 2% less and more volume (steps of 0.02 in ln V), and the shape and atoms relaxed, the pressure changes by +4.26 and −3.91 GPa, which is a bulk modulus of 204 GPa.", "The r²SCAN gap changes by +44 meV when squeezed and by −45 meV when stretched, so dE/d ln V is −2.21 eV and dE/dP is 10.8 meV per GPa.", "The least direct gap is given no slope, since the cell folds the bands of a smaller one."]}, "run_times": {"this_property": ["r²SCAN relaxation in a fixed cell, 3 runs (40 atoms, 5×5×5 k-mesh): from 12 s (2 steps) to 21 s (4 steps) on 16 vCPUs, summing to 52 s.", "r²SCAN single point with band energies, 4 runs (40 atoms, 3×3×3 k-mesh, bands at 16 k-points): 9 to 10 s each on 16 vCPUs (AMD EPYC), summing to 39 s.", "Together these used 24 vCPU-minutes."]}}